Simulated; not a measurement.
{"formula": "Ag3Ga7", "space_group": "C2/m", "property": "Bader charges", "method": {"name": "r²SCAN, with Bader's analysis of the density", "program": "our DFT code", "known_error": "In our tests on over 100 crystals, our DFT code's and VASP's mean charges of an element differed by 0.01 e in the median, and by about 0.3 e at most, in perchlorates, where our DFT code's match a calculation with all the electrons."}, "notes": ["Sites are numbered by element in the order of the structure's list, and are given only where an element's atoms differ by 0.05 e or more.", "A Bader charge is not an oxidation state: in a salt it's usually smaller, and in an alloy it also counts how the atoms share the space.", "Our own script averages the atoms' charges, and gives any maximum of the density on a bond between two like atoms of a non-metal or metalloid to those atoms.", "Electrons between the atoms, as in an electride, count as an atom's unless the density has a maximum there."], "caution": "The crystal's structure or ground state is in some doubt; see the notes after the results.", "structure": {"cell": {"a": 13.644, "b": 3.114, "c": 8.328, "beta": 98.09}, "sites": [["Ag", "2a", 0, 0, 0], ["Ag", "4i", 0.196, 0, 0.6042], ["Ga", "2c", 0, 0, 0.5], ["Ga", "4i", 0.2043, 0, 0.1064], ["Ga", "4i", 0.3945, 0, 0.6935], ["Ga", "4i", 0.4076, 0, 0.2053]], "relaxed_in": "r²SCAN", "starting_structure": "a calculated one from the Alexandria database"}, "values": {"mean_charges_e": {"Ag": -0.2, "Ga": 0.09}, "charges_of_unlike_sites_e": {"Ga1": 0.08, "Ga2": 0.07, "Ga3": 0.05, "Ga4": 0.14}, "mean_basin_volumes_Å3": {"Ag": 18.7, "Ga": 17.0}}, "ground_state": {"method": "r²SCAN", "program": "our DFT code", "energy_above_hull_meV_per_atom": 97, "magnetic_order": "none"}, "notes_on_the_results": {"notes": ["The remaining notes are on the crystal's structure and ground state.", "The crystal's relaxation moved far from the starting structure."]}, "run_times": {"this_property": ["Our DFT code, r²SCAN single point with Bader charges (10 atoms, 540 k-points): 19 s on 16 vCPUs (AMD EPYC)."]}}